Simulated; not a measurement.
{"material": "amorphous Si₂N₂O", "defect": "Se in place of N", "method": "These results are calculated by density functional theory, in the hybrid HSE06 unless a key names another functional. The film is modelled by 6 periodic cells, with no surface, which were chosen from 32 for a low energy, a wide gap and few dangling bonds. First the learned potential PET-MAD-S 1.6 quenched 1 from the melt at about 60 K/ps, with springs to keep hot anions from pairing; learned NEP potentials quenched 5 from the melt at about 4 K/ps and a chosen density, with springs against gas molecules, and the learned PET-MAD-S 1.6 annealed those. r²SCAN then aged each by keeping whichever of over 100 local disturbances lowered it, and r²SCAN+rVV10 relaxed it to zero stress. Plain r²SCAN then relaxed its atoms once more. Each site is a random N atom of a cell. The film only relaxes about the defect, and isn't melted or annealed with it, so an impurity that was there during growth may be bonded otherwise. Our plane-wave PAW DFT code relaxed each charge at fixed volume and spin, first in r²SCAN (500 eV) from distorted starts and from the neighbouring charges' structures, and then in HSE06 (450 eV) from the best of those, at the k-point (¼, ¼, ¼), with Γ too for the band edges. Spin–orbit coupling and zero-point motion are left out. Charged cells have Kumagai and Oba's correction, and vertical levels that of Gake et al., both in our own code, with the film's dielectric constants from perturbation theory in r²SCAN, at Γ in one to three of its cells.", "known_error": "In our tests, mostly on vacancies, H and main-group guests in oxides and nitrides, a site's thermodynamic level in HSE06 moved by 0.05 eV in VASP at the same structures (root mean square), by 0.2 in a cell four times as large, and by 0.2 with 60% more starts, which moved a mean of six sites by 0.1. Most hardly moved, and a few by 1 eV or more. Those starts moved HSE06's vertical levels by 0.4 eV, and formation energies in both HSE06 and r²SCAN by 0.2, apart from two sites in Si₃N₄. Where we compared them, HSE06's gaps of such cells lay from about 1.5 eV under measured ones (SiO₂ and AlN) to about 1 over (Nb₂O₅), so whether a level near an edge is in a real film's gap isn't settled.", "check_against_measurements": "We found no measured level of an identified defect in an amorphous nitride. In HSE06, eleven vertical levels in amorphous oxides were 0.9 eV from measured absorption, photoemission and detrapping energies (root mean square), which misses our bar of 0.6, though an absorption also has the attraction that these leave out. The error in a change was 1.2 eV, against 2.1 for predicting none. HSE06's thermodynamic levels in two silicate glasses failed against redox potentials in melts: under 80% of pairs were in order, and changes were worse than predicting none. A melt compensates each charge and these cells don't, and the errors follow the defect's charge, by about 1 eV for each unit.", "warnings": ["Some of these results are doubtful; see the notes after them."], "definitions": "A level is the Fermi level at which two relaxed charges are equal in energy, whatever barrier lies between them. A vertical level keeps the atoms of its first charge, and has no attraction between electron and hole. Each method's edges are its own highest filled and lowest empty levels of the same cell with nothing added. They can be tail states, and they and the film's own traps can lie on the miscoordinated atoms that a fast quench leaves. U is the level at which a charge gains an electron less that at which it loses one. It is given only at sites where every carrier is on or beside the defect, so its mean needn't be the difference of the mean levels. A carrier counts as spread if under about half of it lies in a sphere of 15 atoms' volume. So small a cell can't hold a shallow, hydrogen-like state. A state with no unpaired electron is spin-restricted. Each method has its own state of each charge, which is the lowest that it found, except that one with a spread carrier has to be 0.7 eV lower to count, and one with a carrier trapped elsewhere 0.5 eV. Charges that weren't tried can be lower, as the film itself can trap further carriers. A bond is any contact within 0.45 Å of the covalent radii's sum that no third atom bridges at over 80°. Formation energies have the Fermi level at the method's own valence edge, and exchange atoms with trigonal Se and N₂ molecules. They leave out what the glass itself gained, where undoing the defect shows a gain. An atom's spin or share is that in its Voronoi cell.", "charges_tried": ["+2", "+1", "0", "−1"], "site": "5 of 6", "place_angstrom": [3.48, 1.18, 2.65], "bonds_of_the_N_that_was_there_in_r2scan": "Si at 1.70, Si at 1.72, Si at 1.74 Å", "the_host_cells_atoms_by_number_of_bonds_in_r2scan": {"N": {"2": 1, "3": 41, "4": 2}, "O": {"2": 22}, "Si": {"4": 43, "5": 1}}, "structure_before_relaxing_made_from_the_r2scan_host": {"lattice_angstrom": [[11.337, 0.254, -0.166], [0.25, 10.984, -0.148], [-0.163, -0.148, 10.613]], "positions_angstrom": {"N1": [8.77, 9.13, 2.86], "N2": [8.17, 6.69, 4.06], "N3": [2.21, 6.44, 2.21], "N4": [10.74, 3.15, 1.56], "N5": [10.92, 9.67, 0.27], "N6": [0.51, 2.91, 10.1], "N7": [9.17, 7.46, 9.51], "N8": [11.46, 5.09, 3.51], "N9": [9.17, 4.62, 10.14], "N10": [5.64, 9.97, 2.73], "N11": [2.77, 4.83, 10.33], "N12": [8.68, 7.69, 6.68], "N13": [6.34, 8.63, 5.38], "N14": [10.79, 10.63, 2.88], "N15": [7.32, 0.22, 6.13], "N16": [9.13, 4.55, 5.44], "N17": [8.39, 0.29, 0.86], "N18": [7.36, 4.24, 8.06], "N19": [2.13, 9.41, 2.17], "N20": [6.39, 2.25, 1.66], "N21": [6.63, 4.73, 0.22], "N22": [3.69, 10.61, 0.24], "N23": [2.83, 3.4, 8.26], "N24": [6.66, 5.74, 5.85], "N25": [4.66, 9.15, 8.93], "N26": [-0.02, 8.02, 7.86], "N27": [7.24, 9.33, 8.19], "N28": [7.6, 2.59, 5.81], "N29": [10.2, 1.32, 5.37], "N30": [10.31, 1.21, 9.96], "N31": [4.44, 4.2, 2.03], "N32": [9.78, 2.94, 7.61], "N33": [3.45, 2.3, 0.21], "N34": [5.73, 0.41, 10.11], "N35": [-0.3, 5.66, 1.09], "N36": [4.19, 8.08, 0.94], "N37": [4.15, 10.43, 4.59], "N38": [1.0, 0.55, 1.45], "N39": [5.65, 1.64, 4.31], "N40": [7.08, 4.03, 3.27], "N41": [8.21, 1.09, 3.54], "N42": [3.41, 0.74, 8.56], "N43": [2.04, 3.66, 2.07], "O44": [8.64, 6.83, 1.38], "O45": [0.62, 1.98, 3.82], "O46": [2.84, 9.79, 6.75], "O47": [6.75, 6.8, 8.35], "O48": [4.02, 7.91, 3.65], "O49": [6.67, 9.06, 0.22], "O50": [5.06, 2.29, 6.97], "O51": [0.52, 1.46, 7.72], "O52": [2.27, 8.54, 9.3], "O53": [2.73, 1.44, 6.12], "O54": [5.36, 10.58, 6.89], "O55": [0.43, 7.13, 10.02], "O56": [11.25, 7.84, 2.88], "O57": [0.29, 3.57, 5.98], "O58": [11.05, 6.5, 5.73], "O59": [10.46, 8.98, 5.14], "O60": [1.41, 10.69, 4.75], "O61": [4.72, 5.31, 7.98], "O62": [9.66, 9.9, 8.8], "O63": [2.25, 6.2, 8.05], "O64": [7.69, 2.3, 9.94], "O65": [6.42, 7.59, 2.35], "Si66": [3.5, 2.73, 1.89], "Si67": [10.39, 7.86, 6.36], "Si68": [8.01, 7.57, 2.63], "Si69": [0.58, 3.35, 2.93], "Si70": [7.11, 1.43, 0.35], "Si71": [10.76, 5.04, 5.11], "Si72": [2.3, 3.22, 9.9], "Si73": [8.93, 10.81, 2.35], "Si74": [6.29, 5.47, 7.53], "Si75": [9.74, 10.73, 10.17], "Si76": [7.59, 3.95, 9.79], "Si77": [2.58, -0.01, 1.77], "Si78": [4.69, 0.44, 3.59], "Si79": [3.08, 7.94, 2.29], "Si80": [6.16, 4.05, 1.64], "Si81": [10.33, 8.99, 3.55], "Si82": [6.17, 1.63, 5.98], "Si83": [8.44, 3.68, 6.85], "Si84": [0.15, 1.75, 0.7], "Si85": [1.32, 7.36, 8.69], "Si86": [10.75, 4.36, 0.34], "Si87": [8.49, 1.17, 5.27], "Si88": [0.49, 6.15, 2.53], "Si89": [9.52, 6.41, 0.11], "Si90": [6.78, 9.85, 6.6], "Si91": [10.94, 2.48, 6.42], "Si92": [6.19, 9.74, 9.46], "Si93": [2.82, 10.85, 5.51], "Si94": [10.83, 2.22, 8.73], "Si95": [7.42, 7.27, 5.51], "Si96": [6.92, 2.29, 3.3], "Si97": [4.01, 0.77, 10.15], "Si98": [7.69, 5.04, 4.53], "Si99": [-0.05, 0.58, 4.32], "Si100": [3.54, 8.89, 10.19], "Si101": [3.5, 2.04, 7.45], "Si102": [8.02, 7.8, 8.29], "Si103": [5.09, 9.05, 4.19], "Si104": [0.59, 9.96, 1.65], "Si105": [10.56, 8.5, 9.36], "Si106": [3.0, 5.06, 1.48], "Si107": [4.04, 10.19, 7.76], "Si108": [3.27, 5.05, 8.63], "Si109": [5.71, 8.76, 1.49], "Se110": [3.48, 1.18, 2.65]}}, "gap_in_hse06_ev": 4.71, "gap_in_r2scan_ev": 3.81, "levels": [{"charges": "+2/+1", "above_valence_edge_in_hse06_ev": -0.01, "below_conduction_edge_in_hse06_ev": 4.72, "above_valence_edge_in_r2scan_ev": -0.56, "notes_on_hse06": ["Here it lies below the valence edge, so charge +2 is at best metastable.", "Here a carrier lies mainly on the film's atoms beyond the defect's first neighbours at charge +2, in a trap that the film has anyway or that the defect made."]}, {"charges": "+1/0", "above_valence_edge_in_hse06_ev": 2.79, "below_conduction_edge_in_hse06_ev": 1.92, "above_valence_edge_in_r2scan_ev": 2.08}, {"charges": "0/−1", "above_valence_edge_in_hse06_ev": 1.55, "below_conduction_edge_in_hse06_ev": 3.17, "above_valence_edge_in_r2scan_ev": 1.05}, {"charges": "+1/−1", "above_valence_edge_in_hse06_ev": 2.17, "below_conduction_edge_in_hse06_ev": 2.54, "above_valence_edge_in_r2scan_ev": 1.56}], "vertical_levels": [{"from_charge": "+1", "to_charge": "0", "above_valence_edge_in_hse06_ev": 4.26, "below_conduction_edge_in_hse06_ev": 0.45}, {"from_charge": "0", "to_charge": "+1", "above_valence_edge_in_hse06_ev": 0.07, "below_conduction_edge_in_hse06_ev": 4.64}, {"from_charge": "0", "to_charge": "−1", "above_valence_edge_in_hse06_ev": 3.13, "below_conduction_edge_in_hse06_ev": 1.58}], "u_by_charge_in_hse06_ev": {"0": -1.24}, "states_in_hse06": [{"charge": "+2", "unpaired_electrons": 1, "carriers": "some trapped elsewhere in the film", "formation_energy_in_r2scan_ev": 4.29, "correction_included_in_hse06_ev": 1.36, "bonds_of_the_added_Se": "Si at 2.19, Si at 2.19, Si at 2.26 Å", "atoms_with_most_spin": [{"atom": "N21", "spin": 0.83, "from_the_added_atom_angstrom": 5.8, "bonds": "Si at 1.73, Si at 1.75 Å"}], "unpaired_electrons_tried_in_either_method": [1], "starts": {"HSE06": 2, "r²SCAN": 11}, "largest_force_ev_per_angstrom": 0.015, "relaxed_positions_of_atoms_that_moved_over_0.15_angstrom": {"N21": [6.77, 4.81, 0.3], "N31": [4.46, 4.4, 1.86], "N37": [4.21, 10.32, 4.68], "N43": [2.01, 3.79, 1.94], "Si66": [3.52, 2.98, 1.72], "Si77": [2.43, -0.1, 1.7], "Si78": [4.91, 0.26, 3.75], "Si106": [2.93, 5.22, 1.34], "Se110": [3.14, 1.43, 3.2]}}, {"charge": "+1", "unpaired_electrons": 0, "lowest_of_the_charges_tried_at_fermi_levels": "below 2.17 eV", "formation_energy_in_r2scan_ev": 3.73, "correction_included_in_hse06_ev": 0.45, "bonds_of_the_added_Se": "Si at 2.19, Si at 2.19, Si at 2.25 Å", "unpaired_electrons_tried_in_either_method": [0], "starts": {"HSE06": 1, "r²SCAN": 10}, "largest_force_ev_per_angstrom": 0.009, "relaxed_positions_of_atoms_that_moved_over_0.15_angstrom": {"N31": [4.44, 4.41, 1.94], "N37": [4.21, 10.32, 4.69], "N43": [1.99, 3.78, 1.94], "Si66": [3.54, 2.99, 1.75], "Si77": [2.43, -0.1, 1.7], "Si78": [4.91, 0.27, 3.76], "Si106": [2.94, 5.21, 1.37], "Se110": [3.13, 1.42, 3.21]}}, {"charge": "0", "unpaired_electrons": 1, "carriers": "on or beside the defect", "formation_energy_in_r2scan_ev": 5.8, "bonds_of_the_added_Se": "Si at 2.21, Si at 2.54 Å", "shortest_new_or_shortened_unbridged_contacts_between_the_films_cations": ["Si77–Si78 at 2.39 Å"], "atoms_with_most_spin": [{"atom": "Se110", "spin": 0.53}, {"atom": "N39", "spin": 0.32, "from_the_added_atom_angstrom": 2.4, "bonds": "Si at 1.77, Si at 1.79, Si at 1.81 Å"}], "unpaired_electrons_tried_in_either_method": [1], "starts": {"HSE06": 1, "r²SCAN": 11}, "largest_force_ev_per_angstrom": 0.037, "relaxed_positions_of_atoms_that_moved_over_0.15_angstrom": {"N21": [6.77, 4.8, 0.2], "N31": [4.5, 4.54, 1.84], "N33": [3.51, 2.31, 0.36], "N39": [5.65, 1.48, 4.23], "N43": [2.03, 3.82, 1.91], "O53": [2.65, 1.34, 6.29], "Si66": [3.62, 3.07, 1.94], "Si77": [2.7, -0.08, 1.9], "Si78": [4.44, 0.36, 3.48], "Si106": [2.99, 5.26, 1.34], "Se110": [3.52, 2.64, 4.11]}}, {"charge": "−1", "unpaired_electrons": 0, "carriers": "on or beside the defect", "lowest_of_the_charges_tried_at_fermi_levels": "above 2.17 eV", "formation_energy_in_r2scan_ev": 6.85, "correction_included_in_hse06_ev": 0.07, "bonds_of_the_added_Se": "Si at 2.21, Si at 2.40 Å", "shortest_new_or_shortened_unbridged_contacts_between_the_films_cations": ["Si77–Si78 at 2.38 Å"], "unpaired_electrons_tried_in_either_method": [0, 2], "starts": {"HSE06": 1, "r²SCAN": 26}, "largest_force_ev_per_angstrom": 0.026, "relaxed_positions_of_atoms_that_moved_over_0.15_angstrom": {"N4": [10.92, 3.2, 1.56], "N11": [2.87, 5.03, 10.17], "N21": [6.77, 4.79, 0.19], "N29": [10.09, 1.19, 5.46], "N31": [4.53, 4.58, 1.85], "N33": [3.54, 2.35, 0.36], "N38": [1.13, 0.61, 1.53], "N39": [5.56, 1.57, 4.19], "N43": [2.02, 3.98, 1.55], "O45": [0.2, 1.99, 3.84], "O53": [2.63, 1.35, 6.32], "Si66": [3.54, 3.17, 1.91], "Si69": [0.81, 3.32, 2.97], "Si72": [2.31, 3.36, 10.09], "Si77": [2.72, -0.02, 1.93], "Si78": [4.48, 0.38, 3.48], "Si106": [3.08, 5.38, 1.26], "Se110": [2.91, 2.74, 3.98]}}], "notes_on_the_results": {"warnings": ["In Si₃N₄, in both HSE06 and r²SCAN, a longer search lowered a few sites of defects in place of N by 2 eV or more, as the network rebonded about them, so these formation energies are the least settled."]}}